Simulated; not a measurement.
{"formula": "MgBeSn2As4", "space_group": "I-4", "property": "electric field gradients and quadrupole couplings", "method": {"name": "r²SCAN+rVV10", "program": "dft", "known_error": "In our tests on 74 crystals, 83 quadrupole couplings of various elements lay typically 10% from the measured ones, and within 25% four times in five, though small ones can be far off."}, "notes": ["The gradients are for atoms at rest. Vzz is the tensor's principal value of largest size. A coupling is the size of eQVzz/h, for the isotope's tabulated quadrupole moment Q (Stone, IAEA, INDC(NDS)-0833, 2021). A site's number counts its element's sites in the structure's order.", "Spin–orbit coupling is left out, which can move the gradients at and beside Sn. In our tests it moved some heavy elements' by next to nothing, and Bi's in Bi₂Se₃ by over half.", "The remaining notes are on the crystal's structure and ground state.", "With spin–orbit coupling a gap in r²SCAN+rVV10 is usually too narrow, so it needn't be nearer the real one than the gap without."], "caution": "The crystal's structure or ground state is in some doubt; see the notes after the results.", "values": {"sites": {"Mg": {"Vzz_1e21_V_per_m2": -0.43, "asymmetry": 0.0, "isotope": "25Mg", "quadrupole_coupling_size_MHz": 2.08, "highest_NQR_line_MHz": 0.623}, "Be": {"Vzz_1e21_V_per_m2": 0.005, "asymmetry": 0.0, "isotope": "9Be", "quadrupole_coupling_size_MHz": 0.0066, "highest_NQR_line_MHz": 0.0033}, "Sn1": {"Vzz_1e21_V_per_m2": -2.39, "asymmetry": 0.0}, "Sn2": {"Vzz_1e21_V_per_m2": 3.76, "asymmetry": 0.0}, "As": {"Vzz_1e21_V_per_m2": -21.9, "asymmetry": 0.56, "Vzz_axis": "at 46° to its shortest bond (to Be)", "isotope": "75As", "quadrupole_coupling_size_MHz": 164, "highest_NQR_line_MHz": 86.5}}}, "structure": {"cell": {"a": 5.788, "c": 11.727}, "sites": [["Mg", "2a", 0, 0, 0], ["Be", "2c", 0, 0.5, 0.25], ["Sn", "2b", 0, 0, 0.5], ["Sn", "2d", 0, 0.5, 0.75], ["As", "8g", 0.2216, 0.2729, 0.1341]], "relaxed_in": "r²SCAN+rVV10", "starting_structure": "a calculated one from the Open Quantum Materials Database"}, "ground_state": {"method": "r²SCAN+rVV10", "program": "dft", "energy_above_hull_meV_per_atom": 23, "magnetic_order": "none"}, "notes_on_the_results": {"notes": ["By Löwdin's projections, As's p orbital along the axis of Vzz holds 1.56 electrons, and the two across it 1.15 each on average. These counts move charge from anions to cations, so they compare only between sites with like neighbours, and to about 0.03 electron. They can explain a change of tens of percent in a gradient, but no smaller one.", "The remaining notes are on the crystal's structure and ground state.", "At its size, the gap in r²SCAN+rVV10 is typically 20 to 40% too narrow, by our tests, and can be under half the real one."]}, "run_times": {"this_property": ["r²SCAN+rVV10 single point with electric field gradients (8 atoms, 200 k-points): 25 s on 4 vCPUs (AMD EPYC).", "r²SCAN+rVV10 single point (8 atoms, 200 k-points): 33 s on 4 vCPUs (Intel Xeon).", "Together these used 3.9 vCPU-minutes."]}}